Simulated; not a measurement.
{"subject": "Segregation of Zn to the coincidence interface of W(001) with TiN(001)", "series": ["Guests at the coincidence interface of W(001) with TiN(001), in which the guest changes", "Zn at the interfaces of W (bcc), in which the other material or the faces that meet changes"], "method": "Plane-wave PAW r²SCAN, at a cutoff of 510 eV, with no spin–orbit coupling, zero-point energy or entropy. The periodic cell has 143 sites and one guest for every 0.80 nm² of the interface, 9.0 Å from its images. Its size is fixed, and its second interface, whose atoms are held, is 14.6 Å away across the W. The learned potential PET-MAD proposed forms at the interface from 30 starts. r²SCAN relaxed 7 of those forms, mostly the likeliest to be lowest. The perfect crystal, in a cell of 128 sites, was searched likewise. The starts had the guest both on sites and in holes, and an atom that it replaces goes to the perfect crystal. The interface has more symmetry than the whole cell, so some of the forms that were relaxed may be near copies. Only the lowest of any that match is listed. A guest beside a vacancy wasn't tried, and a large one may lie lower there. Nor was it tried on the sites of the TiN or inside that, where it may lie lower. Relaxations ran to 0.015 eV/Å, looser than the program's default, on 5 k-points with a Gaussian smearing of 0.25 eV. Each energy is a single point on 30 k-points, at a smearing of 0.15 eV, with a search for lower electronic states, extrapolated to no smearing. In those the program solves a few k-points and interpolates to the rest, which isn't its default, and the search's trials take a coarser mesh. The other cells' meshes are about as dense. The other methods are such single points on r²SCAN's lowest structures, scaled to their own volume of W: PBEsol (480 eV, lengths × 0.9952) and RPBE (480 eV, lengths × 1.0091). Neighbours are an element's atoms up to 1.25 times as far as its nearest. A segregation energy is a form's energy less that of the guest's lowest form in the perfect crystal, so a negative one means that the interface binds it. Whether the guest would dissolve or precipitate isn't tested.", "known_errors": "In our tests on 6 cases at interfaces, twice the area moved the lowest segregation energy by 0.04 eV on average (8% of the mean size, and at most 0.11 eV), and the change in the work of separation by 0.07 eV on average (8% of the mean size, and at most 0.18 eV). Harder searches on other potentials found a form over 0.05 eV lower, in the bulk or at the interface, in none of 20 random cases, and on the faces in 4 of 20. None of those tests had a compound wire or SiO2. ", "lab_check": "Too few measurements could be compared to pass or fail our segregation energies at interfaces. Against the only one, a loosely measured enthalpy at Al's interface with Al₂O₃, r²SCAN bound the guest too weakly, by 57% of the measured size.", "clean_interface": {"method": "r²SCAN", "surface_cells_of_wire_and_partner": [8, 9], "angle_between_their_shortest_lattice_vectors_deg": 45.0, "wire_strain_percent": 0, "partner_principal_strains_percent": [-0.2, -0.2], "wire_thickness_A": 14.6, "partner_thickness_A": 8.7, "wire_atoms_in_a_full_layer": 8, "wire_atoms_added_at_the_interface": -1, "wires_outer_layers": [{"atoms": 7, "spacing_from_the_partners_first_layer_A": 2.14}], "pairs_across_the_interface": {"W-N": {"shortest_A": 2.17, "within_2.8_A": {"pairs_per_nm2": 8.7, "mean_A": 2.23}}, "W-Ti": {"shortest_A": 2.57, "within_3.86_A": {"pairs_per_nm2": 39.8, "mean_A": 3.21}}}, "work_of_separation_J_m2": 2.54, "parted_face": "The faces keep the interface's own arrangement or number of atoms, so they aren't both perfect.", "work_of_adhesion_against_a_perfect_face_J_m2": 2.47, "work_of_parting_one_layer_within_the_wire_J_m2": 5.62, "found_by": "learned potentials' searches over translations and the number of the wire's atoms, with the lowest forms relaxed in r²SCAN. The orientation and termination were chosen, and the interface was kept sharp."}, "in_the_perfect_crystal": [{"form": "in place of W", "r²SCAN": {"site_without_the_guest": {"neighbours": "14 W at a mean 2.92 Å", "Voronoi_volume_A3": 15.9}, "guest_to_neighbours_A": {"W": [2.77, 2.77, 2.77, 2.77, 2.77, 2.77, 2.77, 2.77, 3.13, 3.13, 3.13, 3.13, 3.13, 3.14]}, "guest_Voronoi_volume_A3": 16.1, "largest_move_of_the_host_A": 0.04, "guest_Bader_charge_e": 0.01}}], "at_the_interface": [{"form": "interstitial, 1.5 Å from the plane", "r²SCAN": {"nearest_site_of_the_clean_cell_A": 2.41, "guest_to_neighbours_A": {"Ti": [2.55], "W": [2.57, 2.57, 2.59, 2.59, 2.77, 2.87, 2.96, 2.96, 3.02], "N": [3.12, 3.25, 3.25, 3.39]}, "guest_Voronoi_volume_A3": 15.6, "largest_move_of_the_host_A": 0.14, "guest_Bader_charge_e": -0.38, "segregation_energy_eV": -1.86}}, {"form": "in place of W, 1.1 Å from the plane (the tightest site)", "r²SCAN": {"site_without_the_guest": {"neighbours": "2 N at a mean 2.64 Å, 8 W at a mean 2.93 Å and 2 Ti at a mean 2.65 Å", "Voronoi_volume_A3": 15.7}, "guest_to_neighbours_A": {"W": [2.63, 2.65, 2.65, 2.66, 2.92, 3.14, 3.15, 3.22, 3.23], "Ti": [2.69, 2.76], "N": [2.84, 2.92]}, "guest_Voronoi_volume_A3": 16.2, "largest_move_of_the_host_A": 0.21, "guest_Bader_charge_e": -0.24, "segregation_energy_eV": -1.6}}, {"form": "in place of W, 1.1 Å from the plane", "r²SCAN": {"site_without_the_guest": {"neighbours": "1 N at a mean 2.17 Å, 7 W at a mean 2.87 Å and 3 Ti at a mean 2.94 Å", "Voronoi_volume_A3": 16.2}, "guest_off_that_site_A": 0.52, "guest_to_neighbours_A": {"Ti": [2.58], "W": [2.59, 2.59, 2.61, 2.61, 2.83, 2.95, 2.95, 3.17], "N": [2.86, 3.27, 3.27]}, "guest_Voronoi_volume_A3": 16.4, "largest_move_of_the_host_A": 0.24, "guest_Bader_charge_e": -0.31, "segregation_energy_eV": -1.55}}, {"form": "in place of W, 1.1 Å from the plane", "r²SCAN": {"site_without_the_guest": {"neighbours": "1 N at a mean 2.17 Å, 7 W at a mean 2.90 Å and 2 Ti at a mean 2.78 Å", "Voronoi_volume_A3": 16.4}, "guest_off_that_site_A": 0.46, "guest_to_neighbours_A": {"W": [2.59, 2.6, 2.63, 2.63, 2.86, 2.99, 3.01, 3.21], "Ti": [2.61], "N": [2.76, 3.19, 3.35]}, "guest_Voronoi_volume_A3": 16.5, "largest_move_of_the_host_A": 0.42, "guest_Bader_charge_e": -0.26, "segregation_energy_eV": -1.25}}, {"form": "in place of W, 2.6 Å from the plane (the roomiest site)", "r²SCAN": {"site_without_the_guest": {"neighbours": "12 W at a mean 2.91 Å", "Voronoi_volume_A3": 17.5}, "guest_to_neighbours_A": {"W": [2.67, 2.68, 2.73, 2.74, 2.74, 2.76, 2.83, 3.09, 3.12, 3.14, 3.14, 3.14]}, "guest_Voronoi_volume_A3": 17.6, "largest_move_of_the_host_A": 0.07, "guest_Bader_charge_e": -0.08, "segregation_energy_eV": -0.13}}], "lowest_form": {"segregation_energy_eV": {"r²SCAN": -1.86, "PBEsol": -1.81, "RPBE": -1.6}, "agreement": "The methods agree on the sign. In r²SCAN, PBEsol and RPBE the interface binds the guest. They span 0.26 eV, or 14% of the largest."}, "cohesion": {"method": "The cell is parted between its two materials by 13 Å of vacuum, with a dipole correction, and relaxed. The change in the work of separation is the guest's energy on the faces less that in its lowest form at the interface (Rice and Wang's measure), so a positive one strengthens it and a negative one embrittles it. This is ideal brittle parting, with no plasticity, and it matters only as far as the guest gathers there. r²SCAN relaxed 8 of the potential's forms on the faces. Places that would also send a loosely bound W atom of the face to the perfect crystal aren't counted. The two materials stay joined at the cell's second interface.", "lab_check": "This sort missed its lab check, of the sign of a guest's effect on adhesion. With the guest in the lowest form that counted on either face, r²SCAN (in some cases r²SCAN+rVV10) had the right sign in 12 of 13 cases where it lowers a measured adhesion, and in 6 of 11 where it raises one (3 of 11 before we found values on oxides' faces unsound, and stopped counting them). With the guest kept on the wire's face those were 9 of 13 and 9 of 11. Most of the measurements are loose, and a bare face can be far more reactive than a real one.", "with_the_guest_on_the_face_of_the_wire": {"form": "in place of W, in the outermost plane of the face of W", "r²SCAN": {"site_without_the_guest": {"neighbours": "7 W at a mean 2.82 Å"}, "guest_to_neighbours_A": {"W": [2.7, 2.73, 2.73, 2.74, 3.1, 3.11, 3.12, 3.31, 3.31]}, "largest_move_of_the_host_A": 0.08, "guest_Bader_charge_e": -0.09, "change_in_work_function_eV": -0.03, "segregation_energy_eV": -2.81}, "change_in_work_of_separation_eV_per_guest": {"r²SCAN": -0.95, "PBEsol": -0.85, "RPBE": -1.05}, "at_this_coverage": {"r²SCAN": {"J_m2": -0.19, "percent_of_the_clean_work": -7.5}}, "agreement": "The methods agree on the sign. In r²SCAN, PBEsol and RPBE it lowers the work of separation of the interface. They span 0.20 eV, or 19% of the largest."}, "with_the_guest_on_the_face_of_the_other_material": {"form": "added, 2.4 Å beyond the outermost plane of the face of TiN", "r²SCAN": {"guest_to_neighbours_A": {"N": [2.55], "Ti": [3.09, 3.11, 3.66, 3.68]}, "largest_move_of_the_host_A": 0.03, "guest_Bader_charge_e": -0.07, "change_in_work_function_eV": 0.62, "segregation_energy_eV": 0.15}, "change_in_work_of_separation_eV_per_guest": {"r²SCAN": 2.01, "PBEsol": 2.09, "RPBE": 1.41}, "at_this_coverage": {"r²SCAN": {"J_m2": 0.4, "percent_of_the_clean_work": 15.8}}, "agreement": "The methods agree on the sign. In r²SCAN, PBEsol and RPBE it raises the work of this parting, which isn't the easiest. They span 0.68 eV, or 33% of the largest."}}, "structure": {"about": "The lowest form at the interface, relaxed in r²SCAN, in Å, from the guest outwards. The interface is normal to z.", "cell": [[6.338, 6.338, 0.0], [-6.338, 6.338, 0.0], [-0.325, -0.159, 23.253]], "atoms": "Zn 0.00 0.00 0.00; Ti 0.17 0.00 2.55; W 1.60 -1.62 -1.18; W 1.60 1.63 -1.18; W -1.62 -1.60 -1.23; W -1.62 1.60 -1.23; W 0.00 0.00 -2.77; W -2.85 0.00 0.36; W -0.07 2.93 0.37; W -0.07 -2.94 0.37; W 3.00 0.00 0.36; N -2.00 0.00 2.40; N 0.15 -2.16 2.42; N 0.15 2.16 2.43; N 2.33 0.00 2.46; Ti -1.91 -2.08 2.53; Ti -1.91 2.08 2.54; Ti 2.24 -2.06 2.55; Ti 2.24 2.05 2.55; W 3.16 0.00 -2.75; W -0.02 3.18 -2.76; W -0.02 -3.18 -2.76; W -3.20 0.00 -2.76; W -3.25 -3.02 0.39; W -3.25 3.02 0.39; N 0.18 0.00 4.59; Ti -4.11 0.00 2.62; W 1.57 -1.59 -4.33; W 1.57 1.59 -4.34; W -1.60 -1.59 -4.35; W -1.61 1.59 -4.35; Ti -1.95 0.00 4.58; Ti 0.22 4.28 2.61; Ti 0.22 -4.28 2.61; Ti 0.18 -2.13 4.59; Ti 0.18 2.13 4.60; W 4.73 -1.60 -1.08; W 4.73 1.59 -1.08; W 1.55 -4.78 -1.11; W 1.55 4.78 -1.11; Ti 4.45 0.00 2.63; Ti 2.31 0.00 4.66; N -4.00 -2.18 2.51; N -4.00 2.18 2.52; W 3.15 -3.17 -2.75; W 3.15 3.17 -2.75; N -1.91 4.26 2.68; N -1.91 -4.26 2.68; N -1.92 -2.11 4.62; N -1.92 2.10 4.63; N 2.29 2.11 4.66; N 2.29 -2.11 4.67; W -0.02 0.00 -5.91; N -4.04 0.00 4.65; N 0.19 -4.22 4.68; N 0.19 4.22 4.68; W 6.31 0.00 0.37; N 4.41 0.00 4.71; Ti -4.01 -2.14 4.63; Ti -4.01 2.14 4.63; Ti -1.95 -4.19 4.63; Ti -1.95 4.19 4.64; W 4.73 -1.58 -4.29; W 4.73 1.58 -4.30; W 1.56 -4.76 -4.31; W 1.56 4.76 -4.31; N -6.16 0.00 2.52; W 3.15 0.00 -5.90; W -0.02 3.17 -5.90; W -0.02 -3.17 -5.91; Ti 0.17 -0.01 6.70; W -3.19 0.00 -5.91; W 6.31 0.00 -2.73; N -1.92 0.00 6.72; N 0.19 2.11 6.74; N 0.20 -2.11 6.75; N 2.30 0.00 6.76; Ti -1.92 2.16 6.78; Ti -1.91 -2.15 6.80; W 3.15 -3.17 -5.90; W 3.15 3.17 -5.90; Ti 2.33 2.14 6.80; Ti 2.33 -2.11 6.82; Ti -6.16 0.00 4.69; W 1.56 -1.59 -7.49; W 1.56 1.59 -7.49; W -1.61 1.58 -7.50; W -1.61 -1.58 -7.51; Ti -4.03 -0.01 6.74; Ti 0.16 -4.19 6.80; Ti 0.15 4.21 6.82; N -4.04 2.12 6.75; Ti 4.41 -0.01 6.86; N -4.05 -2.11 6.76; N -1.92 -4.25 6.81; N -1.92 4.24 6.82; W 6.32 0.00 -5.89; N 0.16 0.00 8.90; W 4.73 -1.59 -7.45; W 4.73 1.59 -7.47; W 1.56 -4.75 -7.48; Ti -1.92 0.01 8.79; W 1.57 4.75 -7.48; W -0.03 0.00 -9.06; Ti 0.23 2.06 8.83; Ti 2.22 0.07 8.80; Ti 0.26 -2.07 8.88; N -1.92 -2.07 8.70; N -6.15 0.00 6.78; N -1.92 2.07 8.74; N 2.33 2.18 8.93; N 2.34 -2.18 8.96; W 3.13 0.00 -9.03; W -0.01 3.15 -9.05; W -0.02 -3.16 -9.05; W -3.18 0.00 -9.06; N -4.01 0.00 8.92; N 0.16 -4.16 8.93; N 0.16 4.15 8.95; Ti -4.08 2.06 8.83; Ti -4.10 -2.07 8.87; W 3.14 -3.19 -9.04; W 3.14 3.18 -9.05; Ti -1.92 4.25 8.97; Ti -1.92 -4.30 8.96; N 4.41 -0.03 9.19; Ti -6.07 0.06 8.83; W 1.54 -1.58 -10.67; W 1.55 1.58 -10.68; W -1.61 1.59 -10.71; W -1.61 -1.59 -10.71; W 6.33 0.00 -9.03; W -0.30 -0.15 11.06; W -0.38 3.20 11.09; W 3.04 -0.23 11.18; W -0.32 -3.46 11.06; W -3.57 -0.15 11.06; W 4.73 -1.61 -10.53; W 4.72 1.62 -10.59; W 2.79 2.87 11.06; W 1.58 4.76 -10.66; W 1.57 -4.76 -10.68; W 2.85 -3.14 11.10; W 5.75 -0.21 11.20"}, "run_times": ["relaxations with the learned potential PET-MAD, which propose the guest's sites, 3 runs (128 to 143 atoms): 75 to 110 s each on 16 vCPUs (Intel Xeon).", "r²SCAN relaxation, 13 runs (128 to 144 atoms): 126 to 580 s each on 8 vCPUs (AMD EPYC, Intel Xeon).", "r²SCAN single point, with a search for lower electronic states, in the DFT code, 10 runs (128 to 144 atoms): 486 to 1,593 s each on 16 vCPUs (AMD EPYC, AMD EPYC 9755, Intel Xeon, Intel Xeon 6975P-C, Intel Xeon Platinum 8488C).", "PBEsol stresses of the perfect crystal, for its lattice, in the DFT code (1 atoms): 4 s on 16 vCPUs (AMD EPYC).", "PBEsol single point, with a search for lower electronic states, in the DFT code, 2 runs (128 atoms): 142 to 279 s each on 16 vCPUs (Intel Xeon, Intel Xeon 6975P-C).", "RPBE stresses of the perfect crystal, for its lattice, in the DFT code (1 atoms): 5 s on 16 vCPUs (AMD EPYC).", "RPBE single point, with a search for lower electronic states, in the DFT code (128 atoms): 260 s on 16 vCPUs (AMD EPYC 9755).", "RPBE single point, with a search for lower electronic states, in the DFT code, 7 runs (128 to 144 atoms): 15 to 46 s each on one H100.", "PBEsol single point, with a search for lower electronic states, in the DFT code, 6 runs (143 to 144 atoms): 30 to 63 s each on one H100.", "r²SCAN relaxation, 9 runs (142 to 144 atoms): 19 to 35 s each on one H100.", "r²SCAN relaxation, 5 runs (142 to 144 atoms): 479 to 1,455 s each on 16 vCPUs (AMD EPYC 9755, Intel Xeon, Intel Xeon 6975P-C).", "r²SCAN single point, with a search for lower electronic states, in the DFT code, 4 runs (143 to 144 atoms): 76 to 123 s each on one H100."]}